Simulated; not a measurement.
{"property": "capture of carriers at a defect's level", "host": "Hf₀.₅Zr₀.₅O₂ in hafnia's polar orthorhombic form, with Hf and Zr in alternate (001) planes", "formula": "HfZrO4", "space_group": "Pc", "defect": "Al on a site of Hf next to N on a site of O", "symbol": "Al_Hf–N_O", "level": "(0/-1)", "lies_on": "site 2 of O's 4 kinds (2 Hf and 1 Zr at a mean 2.11 Å in the crystal)", "method": "Every value is calculated by DFT, and not measured, in our plane-wave PAW DFT code. Each is under its method's name: the screened hybrid HSE06; DD-r²SCAN, which is r²SCAN with a share of 1/ε∞ = 0.205 of unscreened exact exchange; the middle-range hybrid HISS; or plain r²SCAN, whose gap is too narrow. The cell has 144 sites, on r²SCAN's lattice, with one mean-value k-point and smooth cutoffs centred on 510 eV (HSE06 and HISS) and 540 eV (DD-r²SCAN and r²SCAN). Each charge's start came from a search of many sites, shapes and spins in r²SCAN and HSE06, on an earlier build. HSE06 relaxed those starts. To find two states that a downhill path joins, one charge's structure is then given the other charge and relaxed. Each method relaxed both states at those spins, and followed each along the line through the minima, with closed shells kept unpolarised. Lower electronic states were searched for at both minima's structures, and not at the other points. The points take a looser SCF tolerance than the default, which moved a test's energy by under 0.2 meV. Where the carrier leaves its orbital on the defect, the difference of the two curves is extended as a straight line. Levels have Kumagai and Oba's correction (Phys. Rev. B 89, 195205), and count from that method's own band edges. The ions beyond the cell are added, as a second vibration that a point charge displaces, to the relaxation energies, Huang–Rhys factors, light, barriers and cross-sections. Cross-sections follow Alkauskas, Yan and Van de Walle (Phys. Rev. B 90, 075202), on each method's anharmonic curves. All take HSE06's electron–phonon coupling with the bands within 26 meV of the edge, uncorrected for the cell's charge, and a point charge's Sommerfeld factor at HSE06's harmonic mean mass. That analysis is by our own code. There is no spin–orbit coupling, dispersion term, vibrational entropy or narrowing of the gap by vibrations.", "lab_check": {"result": "This kind missed most of the marks that were set before it was compared with measurements. Only its levels passed. The figures are HSE06's, mostly for Si, Ge and GaN, and no gate oxide or silicon nitride was checked.", "levels": "Passed in HSE06 and DD-r²SCAN, and missed in the other two. 55 of 57 were found, and missed by 0.13 eV on average (10% of the gap), and by up to 0.67. DD-r²SCAN's missed by 0.13, HISS's by 0.18 and r²SCAN's by 0.28. Differences within a host missed by 0.14 eV, which is 90% of their mean size, though those over 0.2 eV had the right sign in 93% of pairs. The only three in oxides (Ga₂O₃ and ZnO) were all about 0.4 eV too shallow (34 to 71% of their depth). HSE06's gaps of GaN and AlN are 8% too narrow, and the other hybrids' 5 to 16% too wide. Oxides' gaps may be further off.", "relaxation_energies": "Missed. 20 were too large by 0.17 eV on average (53% of the measured mean), as an offset and not a factor, and the other hybrids' were larger still. In GaN about 0.07 eV of that comes from how the measured ones are defined. Changes within a host were good to 28%, and those over 0.1 eV had the right sign in 96% of pairs. Ten phonon energies were 37% too low, largely as they leave out the ions beyond the cell.", "light": "Missed. All 16 energies were too low, by 0.45 eV on average (17%; DD-r²SCAN's missed by 12% and HISS's by 11%) and by up to 1.3 in ZnO, though changes over 0.2 eV within a host all had the right sign. Ten widths in GaN were within 11% on average, but their order was unreliable.", "cross_sections": "Missed badly. 30 of 44 got a value. The 16 that release under three times their relaxation energy were off by a median factor of 10, and by up to 10⁵. The other 14 were off by a median factor of about 6,000, and by up to 10¹⁰ or more, nearly all too low, as were all 7 at attractive centres.", "barriers": "Missed. The cross-sections' own had a value for only 11, which missed by 0.02 eV on average, or as much as their size. Of the 16 classical barriers on the curves, 8 were under 0.1 eV, and the rest were 0.12 to 2.3 eV. So a high barrier or a small cross-section here doesn't show that the real capture is slow."}, "known_error": "A random sample, of 69 levels of 25 defects, was repeated in HSE06 in a cell about twice as large, at one k-point. In gaps over 2 eV the levels moved by 0.3% of the gap on average, the relaxation energies by 1.5% of their mean and the barriers by 5% of theirs. In narrower gaps those were 1.3%, 7% and 27%, the last mostly in a few cases. Cross-sections typically moved under twofold, but at worst by over 10⁵ (in Ge). By the later, fuller set of those repeats, about one in nine distances between the minima, and one in seven Huang–Rhys factors, moved by 10% or more. Searching 26 crossings in all coordinates changed their barriers by about 20% of their mean, and lowered 5 by over 0.1 eV. In a small cell, VASP's HSE06 repeated 172 sums of the two relaxation energies to 0.3% of their mean in the wider gaps, and to 0.5% in the narrower. In one more it ended in another electronic state, and was 55% higher. A barrier that rests on an extended curve is rough. Searching 61 defects again, with three times the random moves, found a lower state at 7 of their 183 stable charges (4%).", "definitions": "Q is the mass-weighted distance along the straight line from the higher charge's minimum (x = 0) to the lower's (x = 1). A charge's relaxation energy is its energy at the other's structure above its own minimum. Its phonon energy is from the cell's curvature along Q about that minimum, and its Huang–Rhys factor counts the phonons in its relaxation. A barrier on the curves is the least classical energy at which the two states meet, with the carrier at its band's edge. Tunnelling or a crossing off the line can make a real activation energy far lower, and a repulsive centre's field adds to it. Marcus's is (released − λ)²/4λ, for the mean relaxation energy λ, where the two are within twofold. A capture is inverted if it releases more than the final charge's relaxation energy. Light's energies are vertical ones, between the level and that band's edge. They're given where they lie in the gap and both charges keep the carrier on the defect, and don't show that it glows. A width is at half height, for a Gaussian. It takes one vibration along the line for all those in the cell, and so is narrower than they would give wherever soft and stiff ones both take part. A cross-section is for direct capture by many phonons alone, into one final structure, and is the coefficient over √(3kT/m), with the density-of-states mass. It leaves out capture through excited or hydrogen-like states, other vibrations, Auger capture and light, so a real one can be far larger. The carrier is taken to be in its band, though many oxides trap holes by themselves. A host's atom between the sites, with an empty site beside it, has sometimes just swung aside by about 1 Å, with its bonds whole. A small v is a vacancy.", "notes_with_values_in_HSE06_unless_they_name_another_method": ["In this host HSE06 traps a hole with no defect, about 0.35 eV from its band's edge. So a defect binds one only by as much as its level is deeper than that.", "Some of these results are doubtful; see the notes after them."], "band_gap_eV": {"HSE06": 5.62, "DD-r²SCAN": 6.33, "HISS": 6.49, "r²SCAN": 4.47}, "level_above_valence_band_eV": {"HSE06": 2.13, "DD-r²SCAN": 2.28, "HISS": 2.62, "r²SCAN": 1.19}, "distance_between_the_minima_u½Å": {"HSE06": 5.35, "DD-r²SCAN": 5.27, "HISS": 5.42, "r²SCAN": 5.02}, "longest_move_of_an_atom_Å": {"HSE06": 0.75, "DD-r²SCAN": 0.73, "HISS": 0.78, "r²SCAN": 0.68}, "part_of_each_relaxation_energy_from_ions_beyond_the_cell_eV": 0.29, "states": [{"charge": 0, "net_spin_μB": 0, "structure_in_HSE06": "One Al lies 0.39 Å from a 7-fold site of Hf, with 5 O at 1.83 to 2.31 Å and 1 N at 1.88 Å. One N lies 0.85 Å from a 3-fold site of O, with 1 O at 1.54 Å, 1 Al at 1.88 Å and 1 Zr at 2.15 Å. Those two atoms are 1.88 Å apart. Of the host's other atoms, these have drawn together: Zr–O from 3.23 to 2.64 Å.", "relaxation_energy_eV": {"HSE06": 2.08, "DD-r²SCAN": 2.07, "HISS": 2.33, "r²SCAN": 1.56}, "phonon_energy_meV": {"HSE06": 52, "DD-r²SCAN": 51, "HISS": 56, "r²SCAN": 48}, "Huang_Rhys_factor": {"HSE06": 38.0, "DD-r²SCAN": 38.0, "HISS": 40.0, "r²SCAN": 30.0}}, {"charge": -1, "net_spin_μB": 1, "structure_in_HSE06": "One Al lies on a 7-fold site of Hf, with 5 O at 1.92 to 2.05 Å and 1 N at 1.97 Å. One N lies on a 3-fold site of O, with 1 Al at 1.97 Å, 1 Hf at 2.23 Å, 1 Zr at 2.25 Å and 4 O at 2.63 to 2.88 Å. Those two atoms are 1.97 Å apart.", "relaxation_is_a_rough_one_from_an_extended_curve_in": "HSE06, DD-r²SCAN, HISS and r²SCAN", "relaxation_energy_eV": {"HSE06": 4.2, "DD-r²SCAN": 4.42, "HISS": 4.75, "r²SCAN": 3.91}, "phonon_energy_meV": {"HSE06": 42, "DD-r²SCAN": 42, "HISS": 44, "r²SCAN": 41}, "Huang_Rhys_factor": {"HSE06": 97.0, "DD-r²SCAN": 100.0, "HISS": 110.0, "r²SCAN": 92.0}}], "electron_capture": {"reaction": "Al_Hf–N_O(0) + e⁻ → Al_Hf–N_O(-1)", "centre": "neutral", "energy_released_eV": {"HSE06": 3.49, "DD-r²SCAN": 4.05, "HISS": 3.88, "r²SCAN": 3.28}, "barrier_rests_on_an_extended_curve_in": "HSE06, DD-r²SCAN, HISS and r²SCAN", "barrier_on_the_curves_eV": {"HSE06": 0.05, "DD-r²SCAN": 0.01, "HISS": 0.07, "r²SCAN": 0.04}, "absorbed_light_that_frees_the_carrier_eV": {"HSE06": 5.57, "DD-r²SCAN": 6.12, "HISS": 6.21}, "direct_multiphonon_cross_section_at_300_K_cm²": {"HSE06": 2.1e-15, "DD-r²SCAN": 7.3e-15, "HISS": 1.1e-15, "r²SCAN": 2.9e-15}, "its_range_among_the_hybrids_in_decades": 0.8, "in_HSE06": {"coupling_eV_per_u½Å": 0.015, "coupling_taken_at": "Al_Hf–N_O(-1)", "Sommerfeld_factor_at_300_K": 1.0, "coefficient_at_300_K_cm³_per_s": 1.9e-08, "cross_section_cm²": {"150 K": 2.1e-15, "450 K": 2.3e-15}, "its_activation_energy_near_300_K_eV": 0.0}}, "hole_capture": {"reaction": "Al_Hf–N_O(-1) + h⁺ → Al_Hf–N_O(0)", "centre": "attractive", "energy_released_eV": {"HSE06": 2.13, "DD-r²SCAN": 2.28, "HISS": 2.62, "r²SCAN": 1.19}, "barrier_on_the_curves_eV": {"HSE06": 0.0, "DD-r²SCAN": 0.03, "HISS": 0.05, "r²SCAN": 0.09}, "emitted_light_eV": {"DD-r²SCAN": 0.22, "HISS": 0.29}, "no_cross_section": "No usable electron–phonon coupling was obtained."}, "agreement_between_methods": {"the_level_lies": {"in the gap's lower half": "HSE06, DD-r²SCAN, HISS and r²SCAN"}, "the_lower_barrier_on_the_curves_is": {"the hole's": "HSE06", "neither, within 0.05 eV or both too high": "DD-r²SCAN, HISS and r²SCAN"}, "the_electron's_capture_is": {"not inverted": "HSE06, DD-r²SCAN, HISS and r²SCAN"}, "the_hole's_capture_is": {"inverted": "HSE06, DD-r²SCAN and HISS", "not inverted": "r²SCAN"}, "range_of_λ_among_the_hybrids_as_percent_of_its_mean": 12}, "atoms_in_HSE06": {"orbital_that_takes_the_carrier": "By Löwdin's projections at x = 0.43 and one k-point, which can make like atoms differ, it has 57% on N1 (mostly p) and 22% on O1 (mostly p), and 1% on the half of the atoms that is furthest from the defect.", "bonds_and_near_distances_that_change_most_Å_from_0_to_-1": ["N1–O1 1.544 → 2.632", "Hf1–N1 3.080 → 2.229", "Zr1–O1 2.639 → 3.241", "Al1–O1 2.314 → 1.992", "O2–Al1 1.833 → 2.015", "Zr2–O1 2.270 → 2.133"], "columns": "atom | place at x = 0, in Å from the defect's middle | move to x = 1, in Å | moments at x = 0 and 1, in μB | Bader charges likewise", "nearest_atoms": ["Al1 | 0.12 -0.74 0.56 | 0.09 0.21 -0.14 | 0.00 0.02 | 2.57 2.57", "N1 | -0.12 0.74 -0.56 | -0.72 0.16 0.12 | 0.00 0.75 | -1.12 -1.40", "O1 | 1.42 0.72 -0.67 | 0.32 -0.29 0.26 | 0.00 0.02 | -1.04 -1.44", "O2 | -1.28 -1.57 1.40 | 0.02 0.04 -0.04 | 0.00 0.00 | -1.49 -1.45", "O3 | 1.28 -1.92 1.51 | 0.01 0.04 -0.02 | 0.00 0.00 | -1.47 -1.44", "O4 | 0.56 0.36 2.08 | -0.02 0.07 -0.03 | 0.00 0.01 | -1.45 -1.45", "O5 | 1.00 -1.83 -0.94 | -0.06 -0.01 -0.02 | 0.00 0.00 | -1.46 -1.46", "Zr1 | -0.20 2.03 -2.28 | -0.12 0.03 -0.01 | 0.00 0.03 | 2.69 2.69", "O6 | -1.74 -1.76 -1.16 | -0.02 0.01 -0.03 | 0.00 0.02 | -1.34 -1.33", "Hf1 | -2.71 2.17 0.31 | 0.11 -0.09 -0.05 | 0.00 0.02 | 2.75 2.73", "Hf2 | 2.65 2.21 0.24 | -0.01 -0.10 0.00 | 0.00 0.00 | 2.78 2.77", "Zr2 | 2.25 -0.59 -2.33 | 0.00 0.04 0.09 | 0.00 0.00 | 2.74 2.74", "O7 | -3.38 0.45 -0.49 | -0.12 -0.01 -0.01 | 0.00 0.04 | -1.39 -1.37"]}, "curves_in_HSE06": {"columns": "x | Q in u½Å | the cell's energy in eV above its own minimum, of Al_Hf–N_O(0) | of Al_Hf–N_O(-1). Brackets mark a point that the curve leaves out, as one charge's electrons are changing their state there or before it, and a dash one that wasn't obtained.", "points": ["-0.39 | -2.09 | 2.669 | (6.181)", "-0.31 | -1.68 | 1.458 | (4.971)", "-0.23 | -1.21 | 0.638 | (4.152)", "-0.15 | -0.83 | 0.262 | (3.779)", "0.00 | 0.00 | 0.000 | (3.512)", "0.14 | 0.77 | 0.135 | 2.954", "0.29 | 1.53 | 0.431 | 2.100", "0.43 | 2.29 | 0.783 | 1.385", "0.57 | 3.06 | 1.117 | 0.832", "0.71 | 3.82 | 1.384 | 0.405", "0.86 | 4.59 | 1.584 | 0.111", "1.00 | 5.35 | 1.796 | 0.000", "1.16 | 6.23 | 2.205 | 0.176", "1.30 | 6.95 | 2.788 | 0.632", "1.43 | 7.65 | 3.691 | 1.439", "1.55 | 8.32 | (4.976) | 2.649"]}, "host_crystal": {"primitive_cell_Å": ["0.0000 5.0511 0.0000", "-0.0077 0.0000 5.0781", "5.2654 0.0000 -0.0080"], "supercell_matrix": [[-2, 1, -1], [1, -2, -1], [-1, -2, 1]], "nearest_image_Å": 12.5, "means_over_directions_in_r²SCAN": {"optical_permittivity": 4.88, "static_permittivity": 23.6, "mean_longitudinal_optical_phonon_meV": 83}, "masses_of_one_band_and_valley_in_HSE06": {"electron": {"density_of_states": 1.8, "harmonic_mean": 1.8}, "hole": {"density_of_states": 2.5, "harmonic_mean": 1.7}}}, "notes_on_the_results": {"notes_with_values_in_HSE06_unless_they_name_another_method": ["This Al_Hf–N_O(0) lies 0.31 eV above the lowest that was found at that charge, and so is metastable. The level between the two charges' lowest states is at 2.44 eV from the valence band's edge.", "Al_Hf–N_O(0) is never the lowest charge (a negative U), by at least 0.03 eV: +1 and -2 are equal at 2.45 eV from the valence band's edge, though their lowest states and its own aren't all on one kind of site.", "At the other charge's structure Al_Hf–N_O(0) has a lower electronic state than the one whose values are given: by 0.63 eV in HSE06 (net spin 2 μB), 0.82 eV in DD-r²SCAN (net spin 2 μB), 0.85 eV in HISS (net spin 2 μB) and 0.52 eV in r²SCAN (net spin 2 μB).", "Al_Hf–N_O(-1) is never the lowest charge (a negative U), by at least 0.02 eV: +1 and -2 are equal at 2.45 eV from the valence band's edge, though their lowest states and its own aren't all on one kind of site.", "In HSE06, DD-r²SCAN, HISS and r²SCAN an atom moves by over 0.6 Å, so one straight vibration describes the change only roughly."]}, "run_times": ["HSE06 relaxation and search for lower electronic states in our DFT code, 4 runs (144 atoms): 34 to 50 s each on one H100.", "HSE06 in our DFT code: both charges' relaxations, the points of both curves, and the searches for lower electronic states (144 atoms): 345 s on one H100.", "HSE06 relaxation of the perfect supercell, and band edges in the primitive cell, in our DFT code (144 atoms): 24 s on one H200.", "HSE06 electron–phonon couplings with the band edges in our DFT code (144 atoms): 117 s on one H100.", "DD-r²SCAN in our DFT code: both charges' relaxations, the points of both curves, and the searches for lower electronic states (144 atoms): 392 s on one H100.", "DD-r²SCAN relaxation of the perfect supercell, and band edges in the primitive cell, in our DFT code (144 atoms): 24 s on one H200.", "HISS in our DFT code: both charges' relaxations, the points of both curves, and the searches for lower electronic states (144 atoms): 460 s on one H100.", "HISS relaxation of the perfect supercell, and band edges in the primitive cell, in our DFT code (144 atoms): 34 s on one H200.", "r²SCAN in our DFT code: both charges' relaxations, the points of both curves, and the searches for lower electronic states (144 atoms): 997 s on 32 vCPUs (Intel Xeon 6975P-C).", "r²SCAN relaxation of the perfect supercell, and band edges in the primitive cell, in our DFT code (144 atoms): 17 s on 32 vCPUs (AMD EPYC)."]}